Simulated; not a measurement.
{"formula": "YAgZnIn", "space_group": "F-43m", "property": "Bader charges", "method": {"name": "r²SCAN, with Bader's analysis of the density", "program": "our DFT code", "known_error": "In our tests on over 100 crystals, our DFT code's and VASP's mean charges of an element differed by 0.01 e in the median, and by about 0.3 e at most, in perchlorates, where our DFT code's match a calculation with all the electrons."}, "notes": ["A Bader charge is not an oxidation state: in a salt it's usually smaller, and in an alloy it also counts how the atoms share the space.", "Our own script averages the atoms' charges, and gives any maximum of the density on a bond between two like atoms of a non-metal or metalloid to those atoms.", "Electrons between the atoms, as in an electride, count as an atom's unless the density has a maximum there."], "values": {"mean_charges_e": {"Y": 1.57, "Ag": -0.86, "Zn": -0.53, "In": -0.18}, "mean_basin_volumes_Å3": {"Y": 15.8, "Ag": 22.9, "Zn": 19.8, "In": 23.0}}, "structure": {"cell": {"a": 6.88}, "sites": [["Y", "4a", 0, 0, 0], ["Ag", "4c", 0.25, 0.25, 0.25], ["Zn", "4d", 0.75, 0.75, 0.75], ["In", "4b", 0.5, 0.5, 0.5]], "relaxed_in": "r²SCAN", "starting_structure": "a calculated one from the Alexandria database"}, "ground_state": {"method": "r²SCAN", "program": "our DFT code", "energy_above_hull_meV_per_atom": 61, "magnetic_order": "none"}, "run_times": {"this_property": ["Our DFT code, r²SCAN single point with Bader charges (4 atoms, 14×14×14 k-mesh): 16 s on 4 vCPUs (AMD EPYC)."]}}